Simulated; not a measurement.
{"formula": "BaU2N4", "space_group": "Fd-3m", "property": "effective masses", "method": {"name": "r²SCAN without spin–orbit coupling or phonons, as the bare bands' conductivity masses, averaged over each edge's carriers at 300 K", "program": "The DFT code and BoltzTraP2 26.3.1", "known_error": "We have no test on magnets or on bands as narrow as its holes', whose masses depend strongly on the functional, and whose real carriers often hop as small polarons."}, "notes": ["The distance to the next band is the least at one k-point, among the states within 0.1 eV of the edge.", "A density-of-states mass is that of one band with both spins which would hold as many carriers.", "The moments are held in their order, which a real crystal may have lost at 300 K. Another order, even of nearly the same energy, can halve or double a heavy mass.", "In reality an actinide's 5f bands are much changed by spin–orbit coupling and by correlation, which are left out, so the figures for any edge that is made of them are only a rough guide.", "The remaining notes are on the crystal's structure and ground state.", "A partly filled 5f shell has several states in r²SCAN, and a calculation can end in one that is up to 0.1 eV per atom above the lowest, with another gap and another ranking of the magnetic orders. In our tests against measurement, r²SCAN bound U₂N₃ too strongly, by 0.12 to 0.15 eV per atom, though it had UN's formation energy right.", "The ground state's moments on uranium are the spins alone, without the orbital moments that spin–orbit coupling brings. The real moments on uranium, and their order, may be quite different, or they may vanish.", "r²SCAN puts the filled 5f levels of uranium too high and the empty ones too low, so the real gap may be much wider than r²SCAN's.", "With spin–orbit coupling a gap in r²SCAN is usually too narrow, so it needn't be nearer the real one than the gap without.", "r²SCAN can choose the wrong magnetic order, or give one to a crystal that really has none."], "caution": "Some of these results are doubtful; see the notes after them.", "structure": {"origin_choice": 2, "cell": {"a": 10.074}, "sites": [["Ba", "8a", 0.125, 0.125, 0.125], ["U", "16d", 0.5, 0.5, 0.5], ["N", "32e", 0.2768, 0.2768, 0.2768]], "relaxed_in": "r²SCAN", "starting_structure": "a guess, made by putting other elements into another crystal's structure, and relaxing or resizing it with learned potentials"}, "values": {"electron_mass_mₑ": 1.6, "electron_density_of_states_mass_mₑ": 2.0, "effective_density_of_conduction_states_at_300_K_per_cm3": 6.9e+19, "conduction_bottom_at": "Γ", "distance_to_the_next_conduction_band_of_its_spin_eV": 0.0, "distance_to_the_conduction_bottom_of_the_other_spin_eV": 0.37, "hole_mass_mₑ": 19, "hole_density_of_states_mass_mₑ": 13, "effective_density_of_valence_states_at_300_K_per_cm3": 1.1e+21, "valence_top_at": "Γ", "distance_to_the_next_valence_band_of_its_spin_eV": 0.0, "distance_to_the_valence_top_of_the_other_spin_eV": 1.54}, "ground_state": {"method": "r²SCAN", "program": "dft", "energy_above_hull_meV_per_atom": 0, "magnetic_order": "ferromagnetic"}, "notes_on_the_results": {"notes": ["Two bands of one spin meet at the conduction bottom, to within 5 meV.", "Three bands of one spin meet at the valence top, to within 5 meV.", "The gap of these bands, 0.59 eV, is well under HSE06's, 2.32, so their edges may be other states than the real ones, or have other shapes."]}, "run_times": {"this_property": ["r²SCAN single point with band energies, 6 runs (14 atoms, 6×6×6 k-mesh, spin-polarised): from 8 s (bands at 16 k-points) to 65 s (bands at 320 k-points) on 16 vCPUs, summing to 2.9 min.", "BoltzTraP2, band interpolation and Boltzmann transport (14 atoms, 10 bands, 154 irreducible k-points): 9 s on 4 vCPUs (Intel Xeon).", "Together these used 47 vCPU-minutes."]}}